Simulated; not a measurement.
{"step": "SiH2Cl2* → SiHCl2* + H*", "covered_by": "C6H6*, 3 in the cell, or 1.7 a nm²", "abbreviations": {"C6H6": "benzene, C6H6"}, "face": "C54-TiSi₂(111)", "about": "Part of a network of reactions for the thermal atomic layer deposition of TiSi2 on itself. The slab was cut from the crystal at rev-vdW-DF2's lattice (a = 4.805, b = 8.267, c = 8.541 Å), and is 6.9 Å thick, with its lowest 42% of atoms held and Si outermost. In rev-vdW-DF2 it had the lowest surface energy of 26 endings of 9 low-index faces that aren't polar, each in its smallest cell, at chemical potentials midway between those of the film's equilibria with its two neighbouring solids. In rev-vdW-DF2's tests of this slab with Cl, CO and an adatom, a finer k-mesh than the energies' moved an energy of adsorption by up to 0.01 eV (1.1%), a wider cell (where the site was the same) by 0.006 eV (0.5%), and more held layers by 0.04 eV (3.5%), where the percentages are of those energies' mean size. The film is taken to be this form of the crystal, though it may grow in another, or be amorphous.", "method": "Plane-wave PAW DFT in our DFT code. rev-vdW-DF2 made the structures and vibrations, from starts that learned potentials proposed, and r²SCAN+rVV10, optB88-vdW and RPBE are single points on those structures. optB88-vdW is close kin to rev-vdW-DF2, so their agreement shows little. RPBE has no dispersion, so it binds large fragments too weakly, to the slab and to each other. A star marks what is adsorbed. Energies are electronic, with no zero-point energy unless they say so. PET-MAD ran with D3 dispersion. The slab is Ti32Si64, with its lowest 40 atoms held, in a cell of 1.82 nm² by 25 Å, with a dipole correction. Its k-mesh is 2×2 shifted for structures and 2×2 shifted for energies, which are extrapolated from a Gaussian smearing of 0.2 eV. Each energy had a search for lower electronic states. rev-vdW-DF2's also tested for a magnet, and the other methods have spin only where it found one. In a bond or a structure the slab's atoms are marked (s) and the layer's (l), and z is from the slab's highest atom under the layer alone. Atoms count as bonded within 1.22 times the sum of their covalent radii plus 0.1 Å, and hollows of different stacking aren't told apart. Wavenumbers are with the slab held still, so by the reduced mass the stretch of a bond to one of its atoms is too low, by up to about half where that atom is much the lighter. The layer is held still too, so the stretch of a heavy atom's bond to one of its light atoms can be several times too low. The layer's copies are spectators, and whatever the equation names is added to them. Every structure has that same count, which stay whole on the slab but are arranged anew, and its energy is taken against the layer alone, as its own search arranged it, which needn't be the lowest way. What is added can squeeze the spectators into the rest of a small cell, which can cost more than on a wide face at this coverage. Only a metal atom that is added, bare or in a complex, may bond to spectators, and not if one of its ligands is their like. Any other bond to one counts as another species, and so as another step. Whether such a layer would form, or last at a process's temperature, isn't tested here. Each reactant and product is at its lowest found, in a cell of its own with the whole layer. But SiH2Cl2* was sought by landing the free molecule, so a lower form may lie behind a barrier. A path may pass through such a form, and the values still count from the given one.", "the_layer_alone_in_rev-vdW-DF2": {"copies_by_their_bonds": {"no bond to the slab": 3}}, "search": "The learned potential PET-MAD began 18 scans and 40 guesses with the bonds half made, tried tops in 64 further arrangements of the spectators, and refined the lowest. DFT tried 3 of its lowest paths, and a lower one may exist. Moves between sites, of the spectators too, are taken to be faster than the step.", "known_errors": ["Against 15 barriers of small molecules on Ru, Rh, Ir and NiAl, derived from measurements (three are those of functionals that match molecular beams, one of them RPBE), the mean absolute error was 0.41 eV (46% of the mean size) in rev-vdW-DF2, 0.50 (55%) in r²SCAN+rVV10, 0.35 (39%) in optB88-vdW and 0.16 (18%) in RPBE. On average rev-vdW-DF2 put the 7 from the gas 0.56 eV (77%) too low, the 5 splittings on the surface 0.29 eV (31%) too low and the 3 recombinations 0.28 eV (22%) too high. In rev-vdW-DF2, 29 differences between them of over 0.2 eV (0.87 on average) were 58% off, and 86% had the right sign. So rev-vdW-DF2 missed our pass mark (0.2 eV and 25%, with differences under 50% off and 85% right in sign). RPBE met it. Trends between faces are barely tested. No measured case had a halogen, a precursor or a large ligand, or was on Mo or a silicide.", "That check is of clean faces. Among spectators only two values were checked, water's binding among O on Ru and CO's barrier to burning among O on Rh (with 0.44 of a layer, against the measured 0.5), and the mean absolute error was 0.18 eV (20% of the mean size) in rev-vdW-DF2, 0.33 (37%) in r²SCAN+rVV10, 0.18 (21%) in optB88-vdW and 0.27 (30%) in RPBE. These are too few for a pass.", "A lower arrangement may exist. A fragment that is no step's reactant has seldom had such a start.", "Of 161 random states and tops on covered faces, a search twice as long from another seed found one lower by over 0.1 eV for 29 (18%), by 1.12 eV at most, and only a higher one for 25. It found one for 1 of the 2 that had none.", "In 14 random cases with no spin in the narrower cells, VASP's r²SCAN+rVV10 gave the saddles' heights over their two ends within 0.008 eV of this program's on average (1.0% of their mean size), and 0.04 eV at worst."], "outcome": "The top is a saddle that was converged on DFT's forces, with a negative curvature along its mode. DFT relaxations from its two sides gave the structures before and after it. Those could stop at 0.05 eV/Å, so either may be a shelf and no true minimum.", "top_above_the_reactants_eV": {"covered": {"rev-vdW-DF2": 0.07, "r²SCAN+rVV10": 0.11, "optB88-vdW": 0.04, "RPBE": 0.02, "range": "0.09 eV, of values near zero (0.07 eV without RPBE)"}}, "top_above_the_free_molecule_eV": {"covered": {"rev-vdW-DF2": -0.63, "r²SCAN+rVV10": -0.57, "optB88-vdW": -0.66, "RPBE": 0.28, "range": "0.94 eV, 176% of their mean size (0.09 eV without RPBE)", "signs": "differ, but only by RPBE's"}}, "top_above_the_products_eV": {"covered": {"rev-vdW-DF2": 0.58, "r²SCAN+rVV10": 0.56, "optB88-vdW": 0.59, "RPBE": 0.57, "range": "0.03 eV, 5% of their mean size (0.03 eV without RPBE)"}}, "reaction_energy_eV": {"covered": {"rev-vdW-DF2": -0.51, "r²SCAN+rVV10": -0.45, "optB88-vdW": -0.55, "RPBE": -0.56, "range": "0.11 eV, 21% of their mean size (0.10 eV without RPBE)", "signs": "agree"}}, "entrance": "PET-MAD pressed the molecule through the layer onto the slab and lifted it off in several ways, and DFT relaxed only the highest point of the lowest one or two, with the height of its centre held and springs that keep its bonds from stretching far, which can raise it. A point whose layer then moved by over 0.8 Å is passed over, so the easiest way in may be lower. It lay 4.9 Å from the slab, and at -0.20 eV against the free molecule in rev-vdW-DF2. So no clear barrier over the gas was seen, but the potential may hide one further in. The layer moved by up to 0.6 Å in that relaxation, so a point further in may lie higher.", "rates": {"about": "By transition-state theory, at kT/h over the highest in free energy of the top and the two sides, with no tunnelling, diffusion or count of equivalent paths. Where two fragments meet, a constant is per site, and is to be multiplied by both coverages. The adsorbate's atoms vibrate harmonically on a rigid slab, with imaginary modes and those under 50 cm⁻¹ raised to that, which understates the entropy of what is loosely bound. They leave out the layer's own vibrations and the entropy of its arrangements.", "°C": [200, 300, 400], "forward": {"rev-vdW-DF2_zero_point_change_to_the_top_eV": -0.01, "rev-vdW-DF2_prefactor_over_the_top_at_300_°C_per_s": "9.4e+12", "log10_rate_constant_per_s": {"rev-vdW-DF2": [12.2, 12.4, 12.5], "r²SCAN+rVV10": [11.9, 12.1, 12.2], "optB88-vdW": [12.6, 12.7, 12.7], "RPBE": [12.8, 12.9, 12.9], "range": [0.9, 0.8, 0.7], "range_without_RPBE": [0.7, 0.6, 0.5]}}, "backward": {"rev-vdW-DF2_zero_point_change_to_the_top_eV": -0.02, "rev-vdW-DF2_prefactor_over_the_top_at_300_°C_per_s": "6.2e+12", "log10_rate_constant_per_s": {"rev-vdW-DF2": [6.8, 7.9, 8.6], "r²SCAN+rVV10": [7.0, 8.1, 8.8], "optB88-vdW": [6.7, 7.8, 8.5], "RPBE": [6.9, 7.9, 8.7], "range": [0.3, 0.3, 0.3], "range_without_RPBE": [0.3, 0.3, 0.3]}}, "from_the_gas": {"about": "Of an ideal gas that is trapped at every collision, and then either leaves or takes this step, on 15 sites a nm². It assumes a free way to where the path begins, which may be a ready hole in the layer, so the real chance may be orders of magnitude lower.", "collisions_per_site_and_s_at_10_Pa": [8000.0, 7300.0, 6700.0], "log10_chance_per_collision_if_the_way_in_is_free": {"rev-vdW-DF2": [0.0, 0.0, 0.0], "r²SCAN+rVV10": [0.0, 0.0, -0.1], "optB88-vdW": [0.0, 0.0, 0.0], "RPBE": [-6.6, -6.0, -5.5], "range": [6.6, 6.0, 5.5], "range_without_RPBE": [0.0, 0.0, 0.1]}}}, "in_rev-vdW-DF2": {"apart": {"SiH2Cl2*": "Si to 2 Si and 1 Ti; H to 1 Si and 1 Ti", "SiHCl2*": "Si to 2 Si and 1 Ti", "H*": "H to 1 Si and 1 Ti"}, "along_the_path": {"before": {"eV_against_the_top_on_the_structures_mesh": -0.02, "parting_Si2–H4_Å": 1.89, "bonded": "Si to 2 Si and 1 Ti; H to 1 Si and 1 Ti"}, "top": {"eV_against_the_top_on_the_structures_mesh": 0.0, "parting_Si2–H4_Å": 2.17, "bonded": "Si to 2 Si and 1 Ti; H to 1 Si and 1 Ti"}, "after": {"eV_against_the_top_on_the_structures_mesh": -0.13, "parting_Si2–H4_Å": 2.65, "bonded": "Si to 1 Si and 1 Ti; H to 1 Si and 2 Ti"}}, "at_the_top": {"bonds_to_the_slab_Å": {"Si2–Ti(s)": [2.64], "Si2–Si(s)": [2.76, 2.88], "H4–Si(s)": [1.67], "H4–Ti(s)": [1.83]}, "own_bonds_Å": {"Cl1–Si2": 2.15, "Si2–H3": 1.5, "Si2–Cl5": 2.14}, "bader_charge_e": -1.0, "bader_charges_e": {"Cl1": -0.75, "Si2": 1.7, "H3": -0.64, "H4": -0.57, "Cl5": -0.75}, "work_function_eV": {"the_layer_alone": 4.35, "with_it": 4.81}, "wavenumbers_cm-1": "231i 44 49 63 104 126 190 251 410 423 709 764 1184 1326 2058", "to_the_nearest_spectators_Å": ["H3–H(l) 2.51", "Cl1–H(l) 3.04", "Cl5–H(l) 3.25"], "structure_Å": "Cl1 0.00 0.00 2.66; Si2 -1.80 0.54 1.61; H3 -2.70 -0.58 2.05; H4 -0.22 1.37 0.36; Cl5 -2.42 2.19 2.82; Ti(s) -1.57 1.39 -0.88; Si(s) -0.89 -0.98 -0.67; Si(s) -3.94 0.96 -0.07; Si(s) 0.62 2.77 0.04; H(l) -4.98 -0.14 3.01; H(l) 1.27 -2.72 3.12; H(l) -0.16 4.52 2.84"}}, "notes": ["On the clean face's lowest proposed path DFT found no saddle, as it only falls towards the products, so there is no top to compare.", "Some of the clean face's values are from a cell of another width.", "In RPBE the reactant lies above the free molecule at this structure, so barriers and rates from that state mean little there."], "doubts": ["Some of these results are doubtful; see the notes after them."], "notes_on_the_results": {"doubts": ["On PET-MAD 7 of 56 starts of SiH2Cl2* broke up, so it may split where it reaches the slab, as most of those starts put it in a ready hole in the layer. Its state is only the lowest that stayed whole."]}, "run_times": ["a search for a fragment's layers with the learned potential PET-MAD (192 atoms): 5,663 s on 16 vCPUs (AMD EPYC).", "anneals by molecular dynamics, and relaxations with a learned potential, and not DFT (132 atoms): 143 s on one shared H100.", "relaxations with a learned potential, and not DFT (132 atoms): 3 s on one shared H100.", "rev-vdW-DF2 relaxation of a slab in our DFT code, 4 runs (132 atoms): 192 to 464 s each on 16 vCPUs (AMD EPYC).", "rev-vdW-DF2 single point on a slab in our DFT code, with a search for lower electronic states, 3 runs (132 to 137 atoms): 32 to 344 s each on 16 vCPUs (AMD EPYC).", "a search for a fragment's poses with the learned potential PET-MAD (101 atoms): 494 s on 16 vCPUs (Intel Xeon).", "a search for a step's saddles with the learned potential PET-MAD, 2 runs (101 to 137 atoms): 1,732 to 1,984 s each on 16 vCPUs (AMD EPYC, Intel Xeon).", "a search for a fragment's poses among spectators with the learned potential PET-MAD (137 atoms): 1,026 s on 16 vCPUs (AMD EPYC).", "rev-vdW-DF2 search for a saddle and its ends in our DFT code, with the learned potential PET-MAD choosing the steps (137 atoms): 2,146 s on 16 vCPUs (Intel Xeon).", "r²SCAN+rVV10 single point on a slab in our DFT code, with a search for lower electronic states, 2 runs (132 to 137 atoms): 161 to 282 s each on 16 vCPUs (AMD EPYC, Intel Xeon).", "optB88-vdW single point on a slab in our DFT code, with a search for lower electronic states, 2 runs (132 to 137 atoms): 51 to 52 s each on 16 vCPUs (AMD EPYC).", "RPBE single point on a slab in our DFT code, with a search for lower electronic states, 2 runs (132 to 137 atoms): 30 to 50 s each on 16 vCPUs (AMD EPYC).", "rev-vdW-DF2 force constants of an adsorbate by finite differences in our DFT code (137 atoms): 563 s on 16 vCPUs (AMD EPYC)."]}